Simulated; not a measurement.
{"formula": "V12MoAl3", "space_group": "Pmmm", "property": "relaxed structure and formation energy", "method": {"name": "r²SCAN", "program": "dft", "known_error": "On magnetic metals in our tests, it missed measured formation enthalpies by 0.08 eV per atom and volumes by 2% on average. Its competing phases and elements may have used any of our builds. Put on one zero, their energies agreed within 0.13 meV per atom in nine of ten, but about one magnetic run in fifty ended in another state."}, "notes": ["A learned potential took the relaxation's first steps, and DFT finished it. No distortion of lower symmetry was looked for, except any that an order of spins or orbitals brings, so the crystal may be unstable against one.", "The hull is built from a list of measured and predicted phases of these elements, in the same method. Most of those were relaxed by a learned potential and then loosely by DFT, which in a few left the potential's cell as it was.", "In our tests the cohesive energies of 22 transition metals missed by 0.4 eV per atom on average, and a compound carries its elements' errors in proportion.", "The states at the Fermi level are averaged over about 0.1 eV.", "A label such as V1 counts that element's sites, in the structure's order.", "The formation energy is relative to bcc V, bcc Mo and fcc Al.", "Our list of phases has no other structure of this formula, so none was compared."], "caution": "Some of these results are doubtful; see the notes after them.", "structure": {"cell": {"a": 4.761, "b": 4.844, "c": 9.529}, "sites": [["V", "2i", 0.2528, 0, 0], ["V", "2j", 0.2627, 0, 0.5], ["V", "2r", 0, 0.5, 0.1266], ["V", "2r", 0, 0.5, 0.3747], ["V", "4v", 0.5, 0.2531, 0.2503], ["Mo", "1f", 0.5, 0.5, 0], ["Al", "1h", 0.5, 0.5, 0.5], ["Al", "2q", 0, 0, 0.2509]], "relaxed_in": "r²SCAN", "before_relaxation": {"source": "a calculated one from the Alexandria database", "space_group": "Pmmm", "cell": {"a": 4.794, "b": 4.865, "c": 9.575}, "sites": [["V", "2i", 0.252, 0, 0], ["V", "2j", 0.2601, 0, 0.5], ["V", "2r", 0, 0.5, 0.1269], ["V", "2r", 0, 0.5, 0.3749], ["V", "4v", 0.5, 0.2521, 0.2502], ["Mo", "1f", 0.5, 0.5, 0], ["Al", "1h", 0.5, 0.5, 0.5], ["Al", "2q", 0, 0, 0.2513]]}}, "values": {"formation_energy_eV_per_atom": -0.14, "energy_above_hull_meV_per_atom": 90, "cohesive_energy_eV_per_atom": 4.67, "band_gap_eV": 0.0, "states_at_fermi_level_per_eV_per_atom": 1.17, "unenhanced_sommerfeld_coefficient_mJ_per_K2_per_mol_of_atoms": 2.76, "density_g_per_cm3": 5.96, "volume_Å3_per_atom": 13.74, "magnetic_order": "antiferromagnetic", "kind_of_order_is_decided_in_this_method": false, "net_moment_μB_per_formula_unit": 0.0, "dimensions_of_bonding": 3, "is_polar": false, "nearest_neighbours_Å": {"V–V": 2.26, "V–Al": 2.66, "V–Mo": 2.67}, "neighbours": {"V1 and V3": "10 V (2 at 2.35 to 2.41 and 8 at 2.91 to 2.96 Å), 2 Al at 2.68 to 2.70 Å and 2 Mo at 2.67 to 2.69 Å", "V2 and V4": "10 V (2 at 2.26 to 2.50 and 8 at 2.91 to 2.98 Å) and 4 Al at 2.66 to 2.69 Å", "V5": "10 V (2 at 2.39 to 2.45 and 8 at 2.91 to 2.93 Å), 3 Al (1 at 2.66 and 2 at 2.68 Å) and 1 Mo at 2.67 Å", "Mo": "12 V (8 at 2.67 and 4 at 2.69 Å) [icosahedron]", "Al1 and Al2": "12 V at 2.66 to 2.70 Å [icosahedron]"}, "lowest_mixture_of_other_formulas": [{"formula": "V3Al", "space_group": "Fm-3m", "share_of_atoms": 0.75, "formation_energy_eV_per_atom": -0.278, "structure_is_from": "our own calculations"}, {"formula": "V3Mo2", "space_group": "R-3m", "share_of_atoms": 0.138, "formation_energy_eV_per_atom": -0.121, "structure_is_by_analogy": true}, {"formula": "V14Mo", "space_group": "P-1", "share_of_atoms": 0.113, "formation_energy_eV_per_atom": -0.04, "structure_is_from": "our own calculations"}], "energy_above_that_mixture_meV_per_atom": 90}, "notes_on_the_results": {"notes": ["The relaxed crystal is itself among the listed phases, one from Alexandria.", "The magnetic order is undecided, since the lowest states are too close to rank with confidence. Only some starts reach its moments, and DFT often gives such a metal moments that the real one lacks, so this one's may not be real."]}, "run_times": {"relaxation_and_ground_state": ["The learned potential PET-OMat, first guess at the structure, which DFT may not use (16 atoms): 15 s on 4 vCPUs (AMD EPYC).", "r²SCAN single point, 7 runs (16 atoms): from 15 s to 30 s (both of those: 48 k-points, spin-polarised) on 4 vCPUs (AMD EPYC), summing to 2.3 min.", "r²SCAN single point, 21 runs: from 9 s (16 atoms, 432 k-points) to 57 s (32 atoms, 96 k-points, spin-polarised, light settings) on 16 vCPUs (AMD EPYC), summing to 9.4 min.", "r²SCAN relaxation, 4 runs: from 18 s (16 atoms, 180 k-points, 7 steps) to 1.9 min (32 atoms, 243 k-points, spin-polarised, 5 steps) on 16 vCPUs (AMD EPYC), summing to 4.1 min.", "r²SCAN single point with band energies (32 atoms, 243 k-points, bands at 102 k-points, spin-polarised): 2.0 min on 16 vCPUs (AMD EPYC).", "Together these used 4.3 vCPU-hours."]}}